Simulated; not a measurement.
{"formula": "Na2ZnS2", "space_group": "Ibam", "property": "surface energy and band edges", "of": {"face": "(1 0 1)", "termination": "Na, with S at 0.26 Å beneath it as cut"}, "method": {"name": "r²SCAN on a slab, with HSE06 for the band edges that are marked so", "program": "dft", "known_error": "In our tests on ten faces, ionisation energies were on average 0.4 eV off in HSE06 and 0.8 in r²SCAN, and up to 1.1 and 1.7 too low (MgO), and seven faces' affinities 0.3 and 0.4 eV off on average, and up to 0.9 and 1.2; the surface energy is untested."}, "notes": ["The cut breaks 12.4 Na–S (2.82 to 3.07 Å) and 4.1 Zn–S (2.36 Å) bonds per nm², for the two new faces together.", "The slab is bare and stoichiometric. A learned potential (PET-OMat) chose its cut and starting positions, from which r²SCAN relaxed it, with its middle held. A reconstruction may have been missed.", "The remaining notes are on the crystal's structure and ground state.", "The gap in r²SCAN is typically 20 to 30% too narrow, by our tests."], "values": {"surface_energy_J_per_m2": 0.44, "ionisation_energy_eV": 5.56, "electron_affinity_eV": 2.46, "ionisation_energy_hse06_eV": 5.99, "electron_affinity_hse06_eV": 2.42, "gap_at_face_eV": 3.1, "tensile_surface_stress_averaged_over_directions_N_per_m": 0.2, "outer_atoms_move_out_from_slab_middle_A": {"Na": -0.27}}, "structure": {"cell": {"a": 6.377, "b": 11.155, "c": 5.863}, "sites": [["Na", "8j", 0.1532, 0.3578, 0], ["Zn", "4a", 0, 0, 0.25], ["S", "8j", 0.2136, 0.1116, 0]], "relaxed_in": "r²SCAN", "starting_structure": "a calculated one from the Materials Project", "slab": {"atoms": 50, "thickness_A": 21.6, "surface_cell": {"a": 7.06, "b": 7.06, "gamma": 104.3}}}, "ground_state": {"method": "r²SCAN", "program": "dft", "energy_above_hull_meV_per_atom": 10, "magnetic_order": "none"}, "run_times": {"this_property": ["The learned potential PET-OMat, first guess at the structure, which DFT may not use (10 atoms): 9 s on 4 vCPUs (AMD EPYC).", "The learned potential PET-OMat, screening and relaxations of candidate slabs, 3 runs (at most 128 atoms): from 44 s (1 face) to 4.9 min (14 faces) on 16 vCPUs (Intel Xeon), summing to 6.5 min.", "r²SCAN relaxation in a fixed cell, 8 runs (9 k-points, cell with vacuum): from 8 s (40 atoms, 2 steps) to 33 s (50 atoms, 6 steps) on 16 vCPUs (AMD EPYC), summing to 2.2 min.", "r²SCAN single point, 8 runs: from 7 s (10 atoms, 80 k-points) to 27 s (30 atoms, 16 k-points, cell with vacuum) on 4 vCPUs (AMD EPYC), summing to 1.7 min.", "r²SCAN single point, 7 runs (cell with vacuum): from 9 s (30 atoms, 9 k-points) to 21 s (40 atoms, 16 k-points) on 16 vCPUs (AMD EPYC), summing to 1.7 min.", "r²SCAN single point with band energies, 4 runs (cell with vacuum): from 28 s (40 atoms, 16 k-points, bands at 22 k-points) to 40 s (40 atoms, 16 k-points, bands at 26 k-points) on 16 vCPUs (AMD EPYC), summing to 2.4 min.", "r²SCAN single point with band energies (10 atoms, 32 k-points, bands at 1 k-point): 5 s on 4 vCPUs (AMD EPYC).", "HSE06 single point, 5 runs: from 7 s (10 atoms, 32 k-points) to 40 s (30 atoms, 9 k-points, cell with vacuum) on 16 vCPUs (AMD EPYC), summing to 2.5 min.", "Together these used 4.2 vCPU-hours.", "These runs were for 4 cuts of its faces together."]}}